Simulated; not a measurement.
{"formula": "La2MnCuN", "space_group": "P4/mmm", "property": "plasma frequency and Fermi velocity", "method": {"name": "r²SCAN", "program": "The DFT code and BoltzTraP2 26.3.1", "known_error": "In our tests on 28 metals, its plasma frequencies missed the measured ones by 13% in the median and were mostly too high, most of all in the magnets Fe and FeSn, at 1.7 and 2.6 times the measured."}, "notes": ["BoltzTraP2 interpolated the bands from 655 irreducible k-points. The sums over the Fermi surface are at 300 K, without spin–orbit coupling. The plasma frequency is Drude's, unscreened. All electrons are taken to have one mean free path λ, which isn't calculated. Correlations that make electrons heavier are left out.", "These are the figures of the magnetic order that is given, and can change much with that order.", "The remaining notes are on the crystal's structure and ground state.", "r²SCAN can give a metal moments that are too large, or that the real one lacks, and can choose the wrong order."], "structure": {"cell": {"a": 5.235, "c": 3.777}, "sites": [["La", "2e", 0, 0.5, 0.5], ["Mn", "1a", 0, 0, 0], ["Cu", "1c", 0.5, 0.5, 0], ["N", "1b", 0, 0, 0.5]], "relaxed_in": "r²SCAN", "starting_structure": "a calculated one from the Alexandria database"}, "values": {"plasma_frequency_eV": 3.08, "rms_fermi_velocity_1e5_m_per_s": 3.15, "resistivity_times_mean_free_path_1e-16_ohm_m2": 17.6, "lowest_plasma_frequency_eV": 2.85, "highest_plasma_frequency_eV": 3.19, "resistivity_times_mean_free_path_along_best_axis_1e-16_ohm_m2": 16.0, "resistivity_times_mean_free_path_along_worst_axis_1e-16_ohm_m2": 22.4}, "ground_state": {"method": "r²SCAN", "program": "dft", "energy_above_hull_meV_per_atom": 50, "magnetic_order": "antiferromagnetic"}, "notes_on_the_results": {"notes": ["The plasma frequency is 3.19 eV in the ab plane and 2.85 along c, with a root mean square of 3.08. On their own k-mesh, these sums have 0.76 states per eV and atom at the Fermi level.", "The resistivity times λ is 16.0 × 10⁻¹⁶ Ω m² in the ab plane and 22.4 along c, with a harmonic mean of 17.6."]}, "run_times": {"this_property": ["r²SCAN single point with band energies, 7 runs (10 atoms, 490 k-points, spin-polarised): from 10 s (bands at 50 k-points) to 57 s (bands at 655 k-points) on 16 vCPUs, summing to 3.0 min.", "BoltzTraP2, band interpolation and Boltzmann transport, 4 runs (10 atoms, 12 bands): from 5 s (50 irreducible k-points) to 11 s (655 irreducible k-points) on 4 vCPUs (AMD EPYC), summing to 28 s.", "Together these used 50 vCPU-minutes."]}}